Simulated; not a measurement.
{"material": "amorphous Hf₅₄Si₂₅Al₂₁ oxynitride with 30% N", "nominal_atomic_percent": {"Al": 7.93, "Hf": 20.39, "N": 18.67, "O": 43.56, "Si": 9.44}, "how_its_cells_were_made": "The learned potential PET-MAD-S 1.6 cooled 6 melts of about 99 atoms (starting temperature 4000 to 4500 K) at 89 to 98 K/ps, with its pressure corrected to DFT's, to 45% of their starting temperature, and then to 300 K in a few ps. VASP, in r²SCAN+rVV10 without spin, then relaxed each glass's atoms and volume at 0 K. Springs kept the hot anions from pairing. So fast a quench leaves more disorder than a real glass has, and the composition may really crystallise or unmix.", "cell": "Number 2 of 6. One cell's values scatter about the glass's.", "atoms_in_the_cell": {"Al": 8, "Hf": 20, "N": 18, "O": 43, "Si": 9}, "structure": {"method": "A learned potential's quench, last relaxed in r²SCAN+rVV10 by our DFT code.", "cubic_cell_side_angstrom": 10.494, "positions_angstrom": {"Al": [[2.19, 8.66, 4.43], [6.65, 7.14, 2.34], [8.85, 6.62, 7.45], [3.24, 3.77, 1.51], [3.78, 2.13, 9.15], [3.65, 6.12, 5.67], [7.44, 9.51, 6.8], [6.15, 4.85, 4.76]], "Hf": [[9.03, 3.35, 5.69], [9.39, 0.11, 4.84], [5.49, 8.54, 4.73], [7.36, 10.25, 2.11], [7.0, 3.81, 8.23], [9.44, 0.72, 8.69], [0.89, 5.67, 6.0], [10.33, 1.11, 1.49], [5.37, 5.27, 0.09], [3.38, 6.7, 2.12], [1.64, 2.38, 3.94], [1.03, 7.38, 9.64], [4.52, 8.71, 10.49], [0.91, 9.35, 7.12], [7.76, 3.62, 1.93], [10.11, 3.78, 9.04], [0.17, 4.99, 2.48], [4.02, 1.2, 2.11], [10.13, 8.27, 2.25], [8.58, 6.32, 0.15]], "N": [[5.94, 0.97, 2.95], [1.84, 0.68, 2.79], [2.64, 2.41, 5.93], [8.67, 5.29, 8.73], [0.25, 3.78, 7.01], [5.05, 8.39, 8.54], [8.86, 4.29, 3.67], [6.98, 6.4, 4.11], [3.86, 2.4, 0.47], [5.17, 7.17, 1.08], [0.02, 1.86, 5.29], [1.86, 8.21, 2.69], [8.58, 2.51, 8.02], [9.95, 6.73, 3.57], [9.33, 10.18, 2.86], [2.64, 5.41, 7.09], [10.43, 6.88, 0.71], [3.56, 9.96, 1.18]], "O": [[10.35, 1.96, 10.07], [8.79, 10.32, 0.03], [2.07, 5.12, 1.73], [6.36, 3.5, 3.56], [9.28, 9.99, 6.88], [3.37, 2.92, 3.08], [7.14, 5.59, 1.4], [8.04, 7.91, 9.49], [8.13, 7.95, 1.62], [7.45, 10.26, 8.44], [9.37, 4.42, 0.83], [2.88, 9.3, 7.15], [7.87, 1.72, 4.87], [4.19, 0.47, 8.66], [7.08, 4.17, 6.19], [0.42, 2.88, 2.34], [4.22, 6.75, 3.94], [0.07, 7.25, 7.4], [6.37, 9.72, 0.32], [3.64, 5.0, 9.69], [4.52, 4.48, 5.43], [7.57, 9.5, 5.04], [8.33, 1.78, 1.68], [6.01, 5.81, 8.55], [6.66, 3.7, 10.26], [0.82, 0.95, 7.63], [2.15, 7.15, 5.36], [5.08, 7.01, 6.28], [0.37, 9.21, 9.01], [2.74, 7.59, 0.02], [1.15, 4.53, 4.33], [9.14, 5.71, 5.88], [6.16, 8.78, 2.9], [5.58, 9.79, 6.5], [0.69, 9.45, 5.08], [1.11, 5.28, 9.26], [2.28, 3.04, 8.66], [5.27, 2.0, 5.43], [3.78, 9.39, 4.49], [4.83, 3.03, 7.78], [4.53, 4.89, 1.83], [7.38, 7.65, 7.11], [0.71, 9.76, 0.97]], "Si": [[7.62, 9.42, 9.82], [1.12, 2.3, 6.67], [2.52, 4.68, 8.57], [2.08, 9.73, 1.89], [5.84, 7.18, 7.71], [8.63, 5.94, 4.25], [4.21, 2.99, 6.19], [4.39, 9.71, 7.65], [6.34, 1.96, 4.23]]}}, "density": {"method": "The volume that VASP's r²SCAN+rVV10 gave after the learned potential's quench.", "known_error": "It was 4% from the measured density (root mean square) in 45 oxide glasses and dense films.", "g_per_cm3": 7.15}, "thermal_conductivity": {"method": "Calculated by the harmonic theory of Allen and Feldman, in r²SCAN+rVV10 without spin, by our plane-wave PAW DFT code. That relaxed the cell's atoms again at its volume, to 0.003 eV/Å, and found its force constants by perturbation theory, at 500 eV and Γ. They were interpolated to 4×4×4 wavevectors, with the long-ranged forces of the Born charges. A mode's diffusivity sums its couplings to the others by the heat flux, and we gave that sum's delta function a Gaussian's standard deviation of 1.4 meV, which is four spacings of the lower half of the modes. The modes have Bose–Einstein statistics, and the structure is frozen at every temperature. Anharmonicity, the long free paths of sound waves, any electrons' heat and a film's interfaces are left out.", "known_error": "It usually reads low, and it failed its check on films. For about 55 bulk oxide glasses at room temperature, it gave a median 0.8 of the measured value, and 0.65 to 1.1 for eight in ten. About a quarter of those were measured as diffusivities, which we multiplied by our own heat capacities. For 19 oxide and nitride films the median was 0.8 too, but that range was 0.5 to 1.6, and it predicted the changes between one laboratory's films no better than assuming none. In–Zn and In–Ga–Zn oxides read 0.45 to 0.75, and no oxide of Hf or Zr could be checked. Other temperatures are nearly unchecked, and the cold values can be much lower still, as Si₃N₄'s was at 100 K.", "at_300_k_w_per_m_k": 0.769, "along_x_y_and_z_at_300_k_w_per_m_k": [0.774, 0.784, 0.749], "by_temperature_w_per_m_k": {"100 K": 0.341, "150 K": 0.49, "200 K": 0.609, "250 K": 0.701, "300 K": 0.769, "400 K": 0.86, "500 K": 0.912, "600 K": 0.945}}, "dielectric_response": {"method": "Perturbation theory in r²SCAN+rVV10 by our DFT code, on a shifted 2×2×2 mesh, with the ions' part from the harmonic modes at Γ. One soft mode can dominate that part in a cell.", "known_error": "These weren't themselves checked against measurements. In 356 oxide cells both constants were a median 2% above those of a method in VASP, whose static constant erred by about 25% against measured oxides. That one was 1.6 to 1.8 times too high for five of nine films with much La or Zr, and only 0.4 to 0.6 of the four highest measured constants, those of Nb₂O₅, SrTa₂O₆, LaLuO₃ and a bismuth borate.", "electronic_dielectric_constant": 4.37, "static_dielectric_constant": 19.0, "mean_born_charges_e": {"Al": 3.0, "Hf": 4.77, "N": -2.78, "O": -2.34, "Si": 3.46}}, "run_times": ["r²SCAN+rVV10 relaxation, perturbation theory with a field and Allen–Feldman sums in our DFT code (98 atoms): 607 s on 16 vCPUs (AMD EPYC)."]}